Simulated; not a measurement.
{"material": "amorphous Zr₀.₇La₀.₃O₁.₈₅ on monolayer MoS₂", "family": "amorphous insulators on monolayer channels", "design": {"channel": "MoS2", "host": "Zr", "guest": "La", "share": 0.3, "nitrogen": 0}, "what": "one periodic stack of amorphous Zr₀.₇La₀.₃O₁.₈₅ and monolayer MoS₂, with two interfaces", "formula": "La12Mo12Zr28H8O78S24", "method": "A stack is periodic, with one perfect trigonal prismatic sheet of 12 formula units between the two faces of a film of the insulator. The film was melted and quenched alone by the learned potential PET-MAD, with every mass set to 25 u, and four hydrogens on each face, which extra anions balance (two H₂O in an oxide). Restraints kept it within 21 Å, the anions apart, and each hydrogen on an anion near its face. That potential, with D3's dispersion, laid the sheet on the film and set the stack's height. Then r²SCAN+rVV10 relaxed its atoms for up to about eight steps at Γ, and r²SCAN at one other k-point lined up the sheet and the film's middle by the potentials at their atoms. The insulator's edges are medians over 6 cells of the glass alone, which PET-MAD quenched and r²SCAN relaxed. They are from PBE0 with 1/ε∞ of exact exchange, in one snapshot of PET-MAD's zero-point and 300 K vibrations. The sheet is cut from the 2H crystal, as r²SCAN+rVV10 relaxes that. Its edges are the free sheet's in HSE06, each moved as spin–orbit coupling moves r²SCAN's. The code is our DFT code, but for the crystal, the spin–orbit shifts and the glass's ε∞, which are VASP's.", "check_against_measurements": {"summary": "This method failed its check, against 20 barriers for holes by photoemission on MoS₂ and WS₂ of one or more layers. A change of insulator was 1.31 eV off (root mean square), where 0.5 was allowed and predicting no change gives 1.28. The values were 1.0 eV off, and the worst, one each of TiO₂ and ZnO, 2.5 eV. Three changes of channel on silica were 0.95 eV off, against 0.57. Six conduction edges by internal photoemission were from 0.4 eV too low to 1.4 eV too high. These figures are from before hydrogen was tethered to the anions in the melt. The channel's gap, which the barrier for electrons subtracts, is unchecked, as are the density, the permittivity and the bonds.", "properties": {}}, "caveats": ["The barriers rest on the dipoles of the film's faces, which the potential and the assumed amount of hydrogen set, and the standard errors leave that out. The potential feels no long-range field, and nothing keeps a film unpolarised. So a stack's barriers are for the film's middle, between faces whose own can differ by 2 eV. An insulator that is grown on a sheet may meet it quite differently, and its screening of the sheet's gap isn't included.", "A stack has a gap if r²SCAN gives it over 0.3 eV at its one k-point. The others are averaged in, and the mean is unsound if they are the majority.", "By our own rule, a cell is partly crystallised if its cations' strongest Bragg peak is over half a perfect crystal's. Glassy ones have 0.15 to 0.4 of it, and some lie between.", "The hybrid's gaps of these glasses can miss those of real films by about 2 eV either way. Silica's is 9.9 eV against a measured 8.9 (Afanas'ev and Stesmans, 2000).", "The quick quench leaves defects in some films, such as molecules of water, or silicon with under four anions."], "against_photoemission": "This very pair wasn't compared. In the check's ZrO₂ on monolayer MoS₂, the barrier for holes is 1.51 eV below one group's measured value. In the check's ZrO₂ on multilayer MoS₂, the barrier for holes is 0.23 eV above one group's measured value. Those two groups' measurements conflict by about 1.7 eV, once the calculated change with thickness is allowed for. This design may miss by another amount.", "this_stack": {"electron_barrier_ev": 2.481, "hole_barrier_ev": 1.16, "r2scan_gap_at_one_k_point_ev": 1.995}, "mean_of_all_stacks": {"electron_barrier_ev": 2.478, "hole_barrier_ev": 1.16, "percent_with_a_gap": 100.0}, "partly_crystallised": false, "strongest_bragg_peak_of_the_cations": 0.335, "closest_pair_across_without_hydrogen": {"atoms": "S–O", "angstrom": 2.9}, "hydrogens_on_no_anion": 0, "oxygens_with_two_or_more_hydrogens": 1, "quench_ps": 15.0, "structure_from_learned_potential": {"lattice_angstrom": [[11.0, 0.0, 0.0], [-5.5, 9.526, 0.0], [0.0, 0.0, 23.121]], "sites_fractional": [["Mo", 0.1796, 0.6243, 0.0487], ["S", 0.8459, 0.2913, 0.9812], ["S", 0.8467, 0.2928, 0.1161], ["Mo", 0.3464, 0.9583, 0.0489], ["S", 0.0144, 0.6239, 0.9808], ["S", 0.0134, 0.6257, 0.1155], ["Mo", 0.1803, 0.1243, 0.0492], ["S", 0.8458, 0.7916, 0.9803], ["S", 0.8476, 0.7919, 0.1149], ["Mo", 0.3468, 0.4575, 0.0496], ["S", 0.0146, 0.1258, 0.9811], ["S", 0.0131, 0.1249, 0.1149], ["Mo", 0.5141, 0.7913, 0.0496], ["S", 0.1818, 0.4584, 0.9813], ["S", 0.179, 0.4577, 0.116], ["Mo", 0.5139, 0.2914, 0.0494], ["S", 0.1804, 0.9582, 0.9815], ["S", 0.1778, 0.956, 0.1156], ["Mo", 0.6807, 0.6249, 0.0488], ["S", 0.3472, 0.2903, 0.9832], ["S", 0.3469, 0.2917, 0.1169], ["Mo", 0.8468, 0.9578, 0.0479], ["S", 0.514, 0.6242, 0.9836], ["S", 0.5136, 0.625, 0.1166], ["Mo", 0.6805, 0.1246, 0.049], ["S", 0.3475, 0.7919, 0.9823], ["S", 0.3461, 0.7914, 0.1164], ["Mo", 0.8471, 0.4589, 0.0484], ["S", 0.5137, 0.1246, 0.9816], ["S", 0.5144, 0.1243, 0.1158], ["Mo", 0.0129, 0.7905, 0.0476], ["S", 0.6793, 0.4581, 0.9815], ["S", 0.6821, 0.4604, 0.1159], ["Mo", 0.0133, 0.2919, 0.0482], ["S", 0.6785, 0.9571, 0.9817], ["S", 0.6825, 0.9583, 0.1161], ["Zr", 0.0712, 0.6211, 0.304], ["O", 0.4265, 0.0351, 0.3446], ["O", 0.3803, 0.2737, 0.423], ["Zr", 0.0201, 0.9083, 0.3037], ["Zr", 0.2149, 0.3061, 0.4527], ["O", 0.5276, 0.5032, 0.743], ["La", 0.5795, 0.5522, 0.4321], ["O", 0.6462, 0.2075, 0.4648], ["Zr", 0.5276, 0.4195, 0.8248], ["Zr", 0.5787, 0.3793, 0.6897], ["O", 0.9145, 0.7393, 0.6569], ["Zr", 0.2601, 0.7213, 0.7591], ["O", 0.1712, 0.6114, 0.8315], ["O", 0.1545, 0.0583, 0.6964], ["O", 0.919, 0.0958, 0.718], ["O", 0.8018, 0.2187, 0.552], ["Zr", 0.9397, 0.9206, 0.7011], ["O", 0.6148, 0.7927, 0.653], ["Zr", 0.6761, 0.0227, 0.5126], ["O", 0.0358, 0.2096, 0.3979], ["O", 0.2654, 0.4426, 0.3805], ["O", 0.0107, 0.9208, 0.7885], ["O", 0.6394, 0.6227, 0.8515], ["O", 0.0563, 0.5966, 0.7278], ["Zr", 0.9175, 0.5638, 0.6664], ["O", 0.8529, 0.5006, 0.4712], ["O", 0.3587, 0.3832, 0.866], ["Zr", 0.8163, 0.7969, 0.8323], ["O", 0.291, 0.923, 0.7672], ["Zr", 0.219, 0.0634, 0.7814], ["O", 0.6667, 0.0889, 0.2317], ["O", 0.7502, 0.7935, 0.7508], ["Zr", 0.5272, 0.692, 0.728], ["O", 0.0528, 0.9016, 0.3926], ["O", 0.0091, 0.3308, 0.8486], ["O", 0.8744, 0.9869, 0.5147], ["Zr", 0.7803, 0.9862, 0.2659], ["O", 0.4913, 0.2225, 0.5504], ["Zr", 0.0697, 0.05, 0.554], ["O", 0.3021, 0.869, 0.6251], ["O", 0.8457, 0.9365, 0.3418], ["O", 0.9798, 0.7899, 0.5318], ["O", 0.9265, 0.9761, 0.6188], ["O", 0.5703, 0.8294, 0.2778], ["O", 0.8265, 0.9773, 0.8547], ["O", 0.3185, 0.0842, 0.8604], ["La", 0.7888, 0.1811, 0.6545], ["La", 0.3705, 0.07, 0.461], ["Zr", 0.9221, 0.9845, 0.4269], ["O", 0.2902, 0.5123, 0.7583], ["O", 0.4814, 0.9261, 0.4655], ["Zr", 0.9743, 0.7151, 0.4397], ["Zr", 0.4133, 0.0844, 0.62], ["La", 0.5814, 0.9545, 0.3738], ["O", 0.7855, 0.1448, 0.329], ["O", 0.1515, 0.125, 0.3077], ["O", 0.0337, 0.3399, 0.641], ["O", 0.8985, 0.6789, 0.3315], ["La", 0.2878, 0.6524, 0.4435], ["Zr", 0.2241, 0.4474, 0.8377], ["O", 0.1434, 0.8249, 0.2739], ["O", 0.0697, 0.6143, 0.3912], ["La", 0.4071, 0.2384, 0.3159], ["O", 0.5567, 0.4921, 0.3356], ["Zr", 0.152, 0.7795, 0.5608], ["O", 0.8995, 0.5104, 0.247], ["O", 0.6267, 0.4915, 0.524], ["O", 0.1866, 0.2633, 0.5542], ["O", 0.3838, 0.4831, 0.4945], ["O", 0.2323, 0.0072, 0.5613], ["O", 0.7386, 0.3682, 0.3375], ["O", 0.7684, 0.0509, 0.4348], ["O", 0.6247, 0.6195, 0.2459], ["O", 0.5914, 0.8132, 0.5399], ["O", 0.3536, 0.1034, 0.2289], ["O", 0.2823, 0.6768, 0.5487], ["Zr", 0.7125, 0.3526, 0.5295], ["O", 0.4798, 0.8054, 0.7846], ["Zr", 0.4468, 0.611, 0.3038], ["O", 0.6175, 0.3216, 0.2439], ["O", 0.4284, 0.2425, 0.7632], ["O", 0.4955, 0.7, 0.3852], ["La", 0.9014, 0.464, 0.8165], ["Zr", 0.1476, 0.4585, 0.5727], ["O", 0.6468, 0.3317, 0.8425], ["Zr", 0.7963, 0.2822, 0.2676], ["La", 0.5419, 0.1096, 0.7968], ["O", 0.1845, 0.7989, 0.4742], ["O", 0.1438, 0.2241, 0.7923], ["Zr", 0.4365, 0.4054, 0.5712], ["La", 0.3947, 0.9188, 0.2512], ["O", 0.284, 0.673, 0.2953], ["Zr", 0.7376, 0.5288, 0.288], ["O", 0.3277, 0.493, 0.6135], ["O", 0.5559, 0.1669, 0.6875], ["O", 0.0093, 0.4019, 0.3152], ["O", 0.3072, 0.4148, 0.2714], ["La", 0.884, 0.3257, 0.4116], ["Zr", 0.4501, 0.7929, 0.6073], ["La", 0.2015, 0.3071, 0.6926], ["O", 0.3845, 0.2626, 0.6419], ["O", 0.5591, 0.0125, 0.5946], ["O", 0.9231, 0.6864, 0.8553], ["Zr", 0.9234, 0.1453, 0.804], ["O", 0.9026, 0.9132, 0.2365], ["O", 0.769, 0.4679, 0.7322], ["O", 0.7512, 0.3898, 0.6231], ["O", 0.9583, 0.2031, 0.2429], ["O", 0.8064, 0.7554, 0.4449], ["O", 0.7838, 0.2048, 0.7748], ["O", 0.5898, 0.5216, 0.63], ["O", 0.4092, 0.645, 0.8729], ["La", 0.7538, 0.7473, 0.5719], ["O", 0.124, 0.0883, 0.4683], ["Zr", 0.1277, 0.3035, 0.3155], ["O", 0.1075, 0.4214, 0.4854], ["O", 0.364, 0.7086, 0.6857], ["O", 0.0379, 0.5774, 0.5941], ["H", 0.577, 0.2979, 0.2057], ["H", 0.2676, 0.0823, 0.2095], ["H", 0.6577, 0.6787, 0.2122], ["H", 0.9944, 0.2014, 0.2048], ["H", 0.4928, 0.6347, 0.8755], ["H", 0.0238, 0.7463, 0.8609], ["H", 0.4382, 0.7232, 0.844], ["H", 0.3242, 0.1521, 0.8883]]}, "structure_after_r2scan": {"lattice_angstrom": [[11.0, 0.0, 0.0], [-5.5, 9.526, 0.0], [0.0, 0.0, 23.121]], "sites_fractional": [["Mo", 0.1865, 0.6056, 0.0473], ["S", 0.852, 0.2711, 0.9798], ["S", 0.8538, 0.2738, 0.1152], ["Mo", 0.3528, 0.9392, 0.0482], ["S", 0.0202, 0.6048, 0.9792], ["S", 0.0202, 0.6057, 0.1147], ["Mo", 0.1868, 0.1049, 0.0486], ["S", 0.8521, 0.773, 0.9796], ["S", 0.8539, 0.7719, 0.1151], ["Mo", 0.353, 0.4384, 0.048], ["S", 0.021, 0.1055, 0.9803], ["S", 0.0199, 0.1064, 0.1151], ["Mo", 0.5201, 0.7724, 0.0487], ["S", 0.1879, 0.4393, 0.9794], ["S", 0.1859, 0.439, 0.1151], ["Mo", 0.5203, 0.2722, 0.0486], ["S", 0.1865, 0.9387, 0.9802], ["S", 0.1838, 0.9357, 0.1154], ["Mo", 0.6866, 0.6061, 0.048], ["S", 0.3533, 0.2704, 0.9817], ["S", 0.3535, 0.2732, 0.1161], ["Mo", 0.8533, 0.9389, 0.0479], ["S", 0.5202, 0.6055, 0.9819], ["S", 0.5189, 0.6046, 0.1157], ["Mo", 0.6868, 0.1052, 0.0485], ["S", 0.3545, 0.7741, 0.9807], ["S", 0.352, 0.7715, 0.116], ["Mo", 0.8537, 0.4393, 0.0473], ["S", 0.5204, 0.1055, 0.9807], ["S", 0.5205, 0.1051, 0.1157], ["Mo", 0.0192, 0.7712, 0.0469], ["S", 0.6856, 0.4394, 0.9804], ["S", 0.6888, 0.441, 0.1152], ["Mo", 0.0201, 0.2728, 0.0471], ["S", 0.6854, 0.9381, 0.9808], ["S", 0.6882, 0.939, 0.1163], ["Zr", 0.0611, 0.6236, 0.3044], ["O", 0.422, 0.0386, 0.3412], ["O", 0.3739, 0.278, 0.4228], ["Zr", 0.0069, 0.9095, 0.3034], ["Zr", 0.2086, 0.3107, 0.4524], ["O", 0.5496, 0.5198, 0.7474], ["La", 0.5722, 0.5566, 0.4329], ["O", 0.641, 0.2129, 0.4672], ["Zr", 0.54, 0.4269, 0.8271], ["Zr", 0.5804, 0.3899, 0.6906], ["O", 0.9185, 0.7436, 0.6584], ["Zr", 0.2656, 0.7292, 0.7586], ["O", 0.1817, 0.6146, 0.8305], ["O", 0.1655, 0.0595, 0.6964], ["O", 0.9348, 0.1076, 0.7173], ["O", 0.797, 0.2263, 0.5538], ["Zr", 0.9488, 0.9262, 0.7013], ["O", 0.6191, 0.8137, 0.6535], ["Zr", 0.6714, 0.0321, 0.513], ["O", 0.0285, 0.214, 0.3974], ["O", 0.2587, 0.4458, 0.3803], ["O", 0.0193, 0.9364, 0.7899], ["O", 0.6535, 0.6287, 0.8565], ["O", 0.0613, 0.6039, 0.7279], ["Zr", 0.9192, 0.5664, 0.6668], ["O", 0.8423, 0.5069, 0.4719], ["O", 0.3686, 0.3876, 0.8675], ["Zr", 0.8247, 0.8035, 0.8325], ["O", 0.2966, 0.9291, 0.7678], ["Zr", 0.2293, 0.0761, 0.7818], ["O", 0.6716, 0.0995, 0.2266], ["O", 0.7582, 0.8038, 0.7513], ["Zr", 0.533, 0.6988, 0.7259], ["O", 0.0408, 0.9029, 0.3926], ["O", 0.0188, 0.3341, 0.8471], ["O", 0.8683, 0.996, 0.5155], ["Zr", 0.77, 0.9922, 0.2651], ["O", 0.485, 0.2329, 0.5516], ["Zr", 0.0643, 0.0528, 0.5529], ["O", 0.2957, 0.8745, 0.6273], ["O", 0.8379, 0.9424, 0.3418], ["O", 0.9772, 0.8021, 0.5321], ["O", 0.9283, 0.9815, 0.6202], ["O", 0.5608, 0.8349, 0.2774], ["O", 0.8349, 0.9823, 0.8573], ["O", 0.3365, 0.0889, 0.8598], ["La", 0.7852, 0.1792, 0.6564], ["La", 0.3671, 0.0772, 0.4635], ["Zr", 0.9138, 0.9895, 0.427], ["O", 0.3018, 0.5145, 0.7564], ["O", 0.4743, 0.9316, 0.4655], ["Zr", 0.9671, 0.7216, 0.442], ["Zr", 0.4067, 0.0909, 0.6221], ["La", 0.5741, 0.9558, 0.3749], ["O", 0.7745, 0.1468, 0.3274], ["O", 0.143, 0.1263, 0.3066], ["O", 0.0242, 0.3499, 0.6425], ["O", 0.8877, 0.683, 0.3293], ["La", 0.2786, 0.6558, 0.4439], ["Zr", 0.235, 0.451, 0.8358], ["O", 0.1331, 0.828, 0.2737], ["O", 0.0588, 0.6183, 0.3914], ["La", 0.3986, 0.2409, 0.3166], ["O", 0.5466, 0.4949, 0.3354], ["Zr", 0.1477, 0.7864, 0.5619], ["O", 0.8894, 0.5123, 0.2462], ["O", 0.6216, 0.5022, 0.5271], ["O", 0.1803, 0.2662, 0.5558], ["O", 0.3766, 0.4871, 0.495], ["O", 0.2306, 0.0139, 0.5611], ["O", 0.7298, 0.3738, 0.3377], ["O", 0.7626, 0.0592, 0.4349], ["O", 0.6181, 0.6263, 0.2455], ["O", 0.5863, 0.822, 0.5404], ["O", 0.3448, 0.1069, 0.2259], ["O", 0.2759, 0.6825, 0.5497], ["Zr", 0.7064, 0.3607, 0.5316], ["O", 0.4863, 0.8106, 0.7832], ["Zr", 0.4386, 0.6131, 0.3041], ["O", 0.6062, 0.3227, 0.2444], ["O", 0.4362, 0.2545, 0.7635], ["O", 0.4873, 0.7027, 0.3851], ["La", 0.9089, 0.4659, 0.815], ["Zr", 0.1393, 0.4631, 0.5726], ["O", 0.6561, 0.3362, 0.8442], ["Zr", 0.788, 0.2877, 0.2678], ["La", 0.5478, 0.1143, 0.795], ["O", 0.1772, 0.8032, 0.4749], ["O", 0.155, 0.231, 0.7924], ["Zr", 0.4315, 0.413, 0.5728], ["La", 0.3805, 0.9188, 0.2516], ["O", 0.2724, 0.6749, 0.2951], ["Zr", 0.7272, 0.5324, 0.2875], ["O", 0.3169, 0.4959, 0.6137], ["O", 0.556, 0.1713, 0.6877], ["O", 0.9993, 0.4043, 0.3152], ["O", 0.2993, 0.4181, 0.2716], ["La", 0.8752, 0.3313, 0.412], ["Zr", 0.4461, 0.802, 0.6073], ["La", 0.1946, 0.3084, 0.6906], ["O", 0.385, 0.2729, 0.6441], ["O", 0.5498, 0.0201, 0.5934], ["O", 0.9356, 0.6928, 0.8509], ["Zr", 0.9321, 0.1468, 0.8044], ["O", 0.888, 0.9128, 0.2356], ["O", 0.7727, 0.464, 0.7323], ["O", 0.7428, 0.4012, 0.6232], ["O", 0.9573, 0.2067, 0.243], ["O", 0.798, 0.7615, 0.4466], ["O", 0.7892, 0.2019, 0.7752], ["O", 0.5792, 0.5354, 0.6338], ["O", 0.4208, 0.6496, 0.8722], ["La", 0.7481, 0.7548, 0.5726], ["O", 0.117, 0.0932, 0.4675], ["Zr", 0.1184, 0.3053, 0.3154], ["O", 0.101, 0.4256, 0.4852], ["O", 0.3654, 0.7141, 0.6853], ["O", 0.0299, 0.5819, 0.5918], ["H", 0.5581, 0.29, 0.2079], ["H", 0.2518, 0.0857, 0.2149], ["H", 0.6721, 0.707, 0.221], ["H", 0.9957, 0.1983, 0.2066], ["H", 0.5058, 0.6409, 0.8746], ["H", 0.0363, 0.7535, 0.8523], ["H", 0.4482, 0.7285, 0.8438], ["H", 0.3466, 0.16, 0.8871]]}, "definitions": "The barrier for holes is the channel's valence edge less the insulator's, and that for electrons is the insulator's conduction edge less the channel's. By our own rule, the glass's valence edge passes over one filled level for every 20 anions, which in oxides usually puts it 0.2 to 0.7 eV under the highest, and with nitrogen can put it further. Its conduction edge passes over up to as many empty levels that are spread over fewer than ten atoms.", "run_times": ["r²SCAN and HSE06 on the channel in our DFT code, 2 runs (3 to 12 atoms): 8 to 30 s each on 16 vCPUs (AMD EPYC, Intel Xeon).", "melt, quench and vibrations of the glass with PET-MAD, 6 runs (97 atoms): 1,274 to 2,112 s each on 4 vCPUs (AMD EPYC, Intel Xeon).", "r²SCAN relaxation of the glass in our DFT code, 6 runs (97 atoms): 145 to 419 s each on 16 vCPUs (AMD EPYC).", "levels of the glass in our DFT code, once with HSE06 and twice with dielectric-dependent PBE0, 6 runs (97 atoms): 240 to 477 s each on 16 vCPUs (AMD EPYC, Intel Xeon).", "melt and quench of the film with PET-MAD, 16 runs (126 atoms): 1,556 to 3,026 s each on 4 vCPUs (AMD EPYC).", "relaxation of the sheet on the film with PET-MAD and D3, 16 runs (162 atoms): 496 to 998 s each on 4 vCPUs (AMD EPYC).", "r²SCAN+rVV10 relaxation of the stack in our DFT code, 16 runs (162 atoms): 68 to 155 s each on 16 vCPUs (AMD EPYC, Intel Xeon)."]}